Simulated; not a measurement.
{"material": "amorphous SiO₂/largely crystalline HfO₂ with an oxide layer of 75% Ba and 25% W", "family": "dipole layers between amorphous silica and largely crystalline hafnia", "design": {"dopant": "W", "codopant": "Ba", "share": 75}, "added_cations_1e14_per_cm2": {"Ba": 5.44, "W": 1.81}, "method": "Learned potentials made this structure. NEP89 quenched the two films, and PET-MAD relaxed them, and then, with every mass set to 25 u, melted the middle of the stack at 5000 K, held it at 3200 K for 4.5 ps, cooled it to 1400 K in 9 ps and then to 100 K, and relaxed it. r²SCAN at 500 eV (PAW, Γ point, dipole correction) then relaxed it for up to 12 steps, towards 0.12 eV/Å. Atoms tagged 0 stayed where the potentials put them, and those tagged 2 moved as one body. The undoped stacks' and crystalline oxides' values were calculated beforehand in the DFT code, with the same PAW files. A threshold shift is the vacuum step of a blank, which is the same stack with a layer of HfO₂, less this stack's.", "check_against_measurements": "This method missed its check: for six elements, differences between mean shifts were 0.32 V off, where 0.25 was allowed and predicting no change gives 0.44. That supports a large change's direction, and not its size. The other quantities are unchecked. No measured shift was compared for Ba. No measured shift was compared for W.", "limits": "There is no silicon channel, gate metal or fixed charge, and the layer was put at the interface by hand. The potentials have no explicit long-range electrostatics. PET-MAD's energies favour large dipoles more than r²SCAN's do, so it probably exaggerates differences between layers. The slab's free faces can set its gap. The melt's height is fixed by an assumed volume for each oxide, which the added thickness mostly repeats.", "note": "This is one small glass. Its step scatters from glass to glass by 0.6 to 1.2 V, depending on the layer, so only the mean of many is a prediction. A state's shares are as the DFT code divides it among the atoms, and another division would give other shares.", "zero_of_the_shifts": "The blank only adds HfO₂ to HfO₂, which should shift nothing, yet its vacuum step lies 0.26 ± 0.05 V from that of the stack with no layer, for an unknown cause. So the zero of these shifts is unsure by about that much, and those from the blank were mostly more negative than the measured ones.", "threshold_shift_of_all_cells_V": {"mean": -1.109, "standard_error": 0.077, "cells": 126, "mean_from_the_stack_with_no_layer": -0.844}, "r2SCAN": {"vacuum_step_hafnia_less_silica_eV": -0.014, "slab_gap_eV": 3.36, "highest_filled_state_shares": {"O": 0.95, "Si": 0.01, "Hf": 0.03, "Ba": 0.01, "W": 0.0}, "lowest_empty_state_shares": {"O": 0.45, "Si": 0.0, "Hf": 0.07, "Ba": 0.01, "W": 0.47}, "threshold_shift_V": -1.403, "largest_force_left_eV_per_angstrom": 0.088, "dopants": {"Ba": {"effective_coordination_number": 5.2, "oxygen_bond_angstrom": 2.692, "share_of_its_oxygens_on_Si": 0.61, "share_of_its_oxygens_on_Hf": 0.42}, "W": {"effective_coordination_number": 4.53, "oxygen_bond_angstrom": 1.835, "share_of_its_oxygens_on_Si": 0.0, "share_of_its_oxygens_on_Hf": 0.7}}, "Si_O_Si_bridges": 43, "oxygens_on_one_Si": 10, "O_O_bonds": 0}, "structure_from_the_learned_potentials": {"cell_angstrom": [10.5, 10.5, 30.0], "elements": "O O O O O O Si O O O O O Si Si O O Si O O Si O O Si Si O O O Si O Si Si O O O O O Si O O O Si O O Si Si Si O Si Si Si Si Si O O Si Si O O O O O Si O O Si O O O O O O O Hf O Hf Hf O Hf Hf Hf O Hf O O O O O O O Hf Hf O Hf Hf O O O O Hf O O O Hf O O O O Hf O O O O O Hf O O O Hf Hf Hf O Hf O O O Hf Hf O O O O O O O O O O Hf Hf O O O Hf O O O O O O O Ba O Ba O W Ba W O O Ba O Ba Ba O", "tags": "11011101000011110100001111110101011001101010001011111001111110011000000121112121222212212121211121221121211211122111211112222122112212222121112211111111111111111111", "positions_angstrom": [[7.198, 8.31, 12.607], [4.48, 1.795, 13.519], [5.738, 10.232, 6.301], [6.291, 8.111, 16.507], [2.586, 4.873, 14.452], [2.306, 2.031, 9.333], [6.43, 6.566, 7.53], [0.094, 5.255, 13.554], [1.25, 0.537, 7.414], [0.655, 1.933, 5.294], [3.642, 8.702, 6.74], [6.142, 5.999, 9.051], [4.441, 0.201, 13.588], [4.868, 6.444, 10.016], [10.047, 1.305, 9.109], [5.124, 9.724, 12.476], [0.728, 7.141, 7.931], [3.085, 0.19, 10.809], [9.621, 7.134, 5.384], [8.644, 1.46, 8.269], [10.139, 5.967, 7.688], [3.02, 0.403, 5.622], [1.571, 5.964, 13.865], [9.812, 0.999, 12.813], [4.917, 7.223, 13.663], [6.783, 3.133, 11.432], [9.963, 6.978, 11.478], [8.081, 3.432, 12.352], [0.461, 9.756, 5.189], [5.544, 8.157, 12.56], [0.999, 1.764, 8.451], [4.156, 5.222, 10.652], [2.16, 6.698, 7.278], [1.034, 7.28, 9.54], [7.564, 2.395, 9.053], [4.944, 6.432, 6.815], [1.363, 0.512, 5.798], [4.964, 1.969, 9.999], [9.198, 9.952, 12.657], [7.773, 0.113, 8.043], [2.041, 10.297, 12.008], [8.379, 9.39, 5.872], [1.905, 6.514, 12.26], [7.14, 9.61, 6.929], [4.124, 10.233, 6.679], [3.674, 7.267, 7.45], [7.954, 5.749, 16.569], [10.28, 2.947, 6.279], [9.471, 6.112, 12.79], [8.392, 8.808, 13.55], [1.038, 7.385, 11.182], [6.591, 1.904, 10.317], [9.19, 2.284, 11.994], [0.056, 8.493, 7.335], [9.87, 8.713, 5.882], [3.652, 1.118, 9.593], [1.306, 8.939, 11.517], [2.842, 10.167, 13.42], [0.834, 0.871, 12.278], [8.4, 5.038, 12.195], [9.109, 3.286, 16.228], [9.252, 5.818, 6.332], [8.962, 2.128, 6.817], [5.515, 7.552, 11.035], [8.433, 2.381, 15.092], [9.746, 4.379, 5.688], [3.961, 7.389, 9.045], [6.796, 8.162, 7.593], [7.65, 5.815, 6.737], [4.055, 0.388, 8.172], [0.745, 3.134, 7.594], [7.086, 0.483, 10.77], [5.159, 6.685, 23.281], [1.402, 6.98, 21.155], [6.853, 10.232, 16.402], [10.256, 5.884, 20.201], [5.159, 2.801, 24.754], [7.015, 8.21, 20.676], [3.409, 4.097, 24.384], [6.979, 3.073, 20.69], [1.659, 2.802, 24.757], [6.91, 9.348, 24.382], [10.409, 0.318, 22.996], [6.909, 2.848, 22.8], [3.478, 6.672, 19.154], [5.162, 8.054, 24.752], [5.159, 10.494, 24.806], [6.936, 9.52, 19.082], [3.407, 2.847, 22.799], [5.26, 0.229, 19.473], [3.409, 9.348, 24.382], [8.687, 9.499, 20.823], [6.907, 4.098, 24.384], [10.416, 2.701, 20.644], [9.61, 2.343, 18.772], [3.651, 3.879, 18.987], [3.409, 0.32, 22.992], [6.71, 4.294, 18.738], [8.657, 6.684, 23.282], [10.413, 8.098, 22.796], [9.107, 7.341, 13.823], [8.647, 1.686, 21.185], [10.41, 9.345, 24.383], [1.035, 4.284, 20.204], [3.41, 5.57, 22.995], [1.836, 1.475, 17.649], [5.002, 5.597, 16.968], [1.659, 6.684, 23.28], [1.615, 9.358, 17.36], [5.212, 9.26, 20.907], [3.675, 9.372, 18.812], [8.66, 8.053, 24.753], [8.659, 10.494, 24.811], [8.615, 3.952, 18.048], [2.002, 9.538, 20.581], [5.359, 0.494, 17.474], [10.41, 2.845, 22.802], [8.576, 0.392, 19.248], [0.13, 8.813, 20.804], [3.494, 2.758, 20.665], [10.318, 7.697, 19.234], [5.16, 1.434, 23.282], [3.41, 8.097, 22.797], [1.659, 5.243, 24.807], [5.159, 5.244, 24.809], [4.941, 5.379, 19.513], [1.659, 1.434, 23.284], [8.66, 2.803, 24.757], [9.55, 1.418, 14.366], [8.81, 4.207, 20.417], [8.656, 5.243, 24.81], [6.908, 5.57, 22.994], [3.437, 1.178, 19.449], [6.913, 8.098, 22.796], [1.659, 8.052, 24.751], [6.912, 0.322, 22.994], [1.66, 10.493, 24.81], [3.496, 8.105, 20.53], [10.408, 4.098, 24.386], [6.942, 1.658, 19.263], [5.211, 4.093, 21.012], [8.662, 6.853, 21.171], [8.661, 1.435, 23.285], [10.407, 5.57, 22.996], [1.368, 7.172, 14.912], [7.156, 1.606, 15.709], [7.726, 3.31, 13.93], [10.001, 5.326, 18.227], [5.016, 10.243, 15.041], [5.214, 6.773, 21.123], [3.551, 8.162, 15.803], [1.669, 1.849, 21.188], [4.631, 2.36, 16.086], [8.064, 9.372, 14.971], [1.979, 0.005, 18.67], [1.669, 4.188, 17.381], [6.504, 6.508, 17.218], [5.219, 1.621, 21.137], [0.191, 0.064, 19.437], [4.569, 4.398, 12.83], [6.616, 6.881, 18.986], [9.987, 8.027, 16.585], [7.986, 8.846, 10.21], [8.625, 10.325, 17.355]]}, "structure_after_r2SCAN": {"cell_angstrom": [10.5, 10.5, 30.0], "elements": "O O O O O O Si O O O O O Si Si O O Si O O Si O O Si Si O O O Si O Si Si O O O O O Si O O O Si O O Si Si Si O Si Si Si Si Si O O Si Si O O O O O Si O O Si O O O O O O O Hf O Hf Hf O Hf Hf Hf O Hf O O O O O O O Hf Hf O Hf Hf O O O O Hf O O O Hf O O O O Hf O O O O O Hf O O O Hf Hf Hf O Hf O O O Hf Hf O O O O O O O O O O Hf Hf O O O Hf O O O O O O O Ba O Ba O W Ba W O O Ba O Ba Ba O", "tags": "11011101000011110100001111110101011001101010001011111001111110011000000121112121222212212121211121221121211211122111211112222122112212222121112211111111111111111111", "positions_angstrom": [[7.239, 8.17, 12.588], [4.558, 1.687, 13.574], [5.738, 10.232, 6.301], [6.332, 7.895, 16.476], [2.634, 4.707, 14.38], [2.303, 1.997, 9.348], [6.43, 6.566, 7.53], [0.154, 5.104, 13.514], [1.25, 0.537, 7.414], [0.655, 1.933, 5.294], [3.642, 8.702, 6.74], [6.142, 5.999, 9.051], [4.506, 0.094, 13.617], [4.862, 6.425, 10.012], [10.047, 1.311, 9.101], [5.202, 9.652, 12.481], [0.728, 7.141, 7.931], [3.097, 0.112, 10.792], [9.621, 7.134, 5.384], [8.644, 1.46, 8.269], [10.139, 5.967, 7.688], [3.02, 0.403, 5.622], [1.629, 5.819, 13.829], [9.862, 0.849, 12.826], [4.93, 7.125, 13.63], [6.813, 2.996, 11.494], [10.004, 6.833, 11.46], [8.129, 3.276, 12.396], [0.461, 9.756, 5.189], [5.579, 8.074, 12.557], [0.999, 1.764, 8.451], [4.159, 5.185, 10.617], [2.16, 6.698, 7.278], [1.031, 7.267, 9.531], [7.556, 2.376, 9.065], [4.944, 6.432, 6.815], [1.363, 0.512, 5.798], [4.964, 1.921, 10.034], [9.24, 9.809, 12.642], [7.773, 0.113, 8.043], [2.095, 10.189, 12.016], [8.379, 9.39, 5.872], [1.947, 6.39, 12.228], [7.14, 9.61, 6.929], [4.124, 10.233, 6.679], [3.674, 7.267, 7.45], [7.947, 5.491, 16.575], [10.28, 2.947, 6.279], [9.522, 5.96, 12.772], [8.436, 8.655, 13.538], [1.071, 7.283, 11.181], [6.597, 1.835, 10.323], [9.221, 2.124, 12.008], [0.056, 8.493, 7.335], [9.87, 8.713, 5.882], [3.65, 1.081, 9.606], [1.354, 8.828, 11.549], [2.911, 10.069, 13.413], [0.884, 0.754, 12.29], [8.447, 4.877, 12.206], [9.23, 3.09, 16.253], [9.252, 5.818, 6.332], [8.962, 2.128, 6.817], [5.525, 7.524, 11.014], [8.515, 2.195, 15.134], [9.746, 4.379, 5.688], [3.961, 7.389, 9.045], [6.796, 8.162, 7.593], [7.65, 5.815, 6.737], [4.055, 0.388, 8.172], [0.745, 3.134, 7.594], [7.095, 0.394, 10.702], [5.125, 6.457, 23.264], [1.369, 6.745, 21.137], [6.88, 10.023, 16.413], [10.24, 5.645, 20.19], [5.124, 2.573, 24.737], [6.986, 7.971, 20.655], [3.374, 3.869, 24.367], [6.924, 2.839, 20.682], [1.625, 2.574, 24.739], [6.876, 9.12, 24.365], [10.375, 0.09, 22.979], [6.874, 2.619, 22.783], [3.466, 6.466, 19.109], [5.127, 7.825, 24.735], [5.124, 10.265, 24.789], [6.915, 9.286, 19.065], [3.372, 2.618, 22.782], [5.237, 0.003, 19.461], [3.375, 9.12, 24.365], [8.651, 9.262, 20.823], [6.872, 3.869, 24.367], [10.394, 2.45, 20.638], [9.606, 2.107, 18.759], [3.59, 3.647, 18.937], [3.375, 0.091, 22.975], [6.658, 4.057, 18.708], [8.622, 6.455, 23.265], [10.378, 7.87, 22.778], [9.148, 7.186, 13.801], [8.609, 1.46, 21.172], [10.375, 9.117, 24.366], [1.012, 4.035, 20.227], [3.376, 5.342, 22.978], [1.779, 1.206, 17.637], [4.997, 5.387, 16.907], [1.624, 6.455, 23.263], [1.574, 9.096, 17.39], [5.186, 9.03, 20.886], [3.661, 9.154, 18.786], [8.625, 7.824, 24.736], [8.624, 10.266, 24.794], [8.593, 3.719, 18.078], [1.984, 9.289, 20.568], [5.366, 0.286, 17.462], [10.375, 2.617, 22.785], [8.561, 0.159, 19.257], [0.096, 8.574, 20.8], [3.439, 2.535, 20.634], [10.276, 7.461, 19.225], [5.126, 1.206, 23.264], [3.376, 7.868, 22.78], [1.624, 5.015, 24.79], [5.124, 5.015, 24.792], [4.891, 5.136, 19.47], [1.624, 1.205, 23.266], [8.626, 2.575, 24.74], [9.63, 1.247, 14.385], [8.761, 3.967, 20.363], [8.621, 5.015, 24.793], [6.873, 5.341, 22.977], [3.409, 0.954, 19.427], [6.878, 7.87, 22.779], [1.624, 7.824, 24.734], [6.877, 0.093, 22.977], [1.625, 10.265, 24.792], [3.482, 7.868, 20.51], [10.374, 3.869, 24.369], [6.929, 1.439, 19.244], [5.145, 3.865, 20.982], [8.632, 6.612, 21.151], [8.626, 1.207, 23.268], [10.372, 5.342, 22.979], [1.423, 7.012, 14.886], [7.243, 1.426, 15.763], [7.812, 3.138, 13.977], [9.999, 5.072, 18.223], [5.073, 10.08, 15.046], [5.181, 6.536, 21.095], [3.575, 8.024, 15.853], [1.637, 1.592, 21.17], [4.745, 2.246, 16.174], [8.091, 9.216, 14.951], [1.953, -0.24, 18.678], [1.528, 3.81, 17.276], [6.5, 6.285, 17.191], [5.189, 1.398, 21.11], [0.167, -0.164, 19.47], [4.581, 4.269, 12.794], [6.597, 6.641, 18.958], [9.997, 7.76, 16.59], [8.018, 8.756, 10.209], [8.639, 10.073, 17.373]]}, "run_times": ["melt and quench of 2 cells with the learned potential PET-MAD, 64 runs (164 atoms): 1,806 to 5,911 s each on 4 vCPUs (AMD EPYC, Intel Xeon).", "r²SCAN relaxation, 127 runs (164 atoms): 127 to 850 s each on 16 vCPUs (AMD EPYC, Intel Xeon).", "HSE06 single point, 4 runs (164 atoms): 457 to 719 s each on 16 vCPUs (AMD EPYC)."]}